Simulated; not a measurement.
{"material": "amorphous SiO₂/largely crystalline HfO₂ with an oxide layer of 75% V and 25% Sc", "family": "dipole layers between amorphous silica and largely crystalline hafnia", "design": {"dopant": "V", "codopant": "Sc", "share": 25}, "added_cations_1e14_per_cm2": {"Sc": 1.81, "V": 5.44}, "method": "Learned potentials made this structure. NEP89 quenched the two films, and PET-MAD relaxed them, and then, with every mass set to 25 u, melted the middle of the stack at 5000 K, held it at 3200 K for 4.5 ps, cooled it to 1400 K in 9 ps and then to 100 K, and relaxed it. r²SCAN at 500 eV (PAW, Γ point, dipole correction) then relaxed it for up to 12 steps, towards 0.12 eV/Å. Atoms tagged 0 stayed where the potentials put them, and those tagged 2 moved as one body. The undoped stacks' and crystalline oxides' values were calculated beforehand in the DFT code, with the same PAW files. A threshold shift is the vacuum step of a blank, which is the same stack with a layer of HfO₂, less this stack's.", "check_against_measurements": "This method missed its check: for six elements, differences between mean shifts were 0.32 V off, where 0.25 was allowed and predicting no change gives 0.44. That supports a large change's direction, and not its size. The other quantities are unchecked. Measured with Sc alone, in other stacks: −0.05 V for a whole film of its oxide, with fixed charge taken out (Adachi et al., ECS Transactions 11(4), 157, 2007). No measured shift was compared for V.", "limits": "There is no silicon channel, gate metal or fixed charge, and the layer was put at the interface by hand. The potentials have no explicit long-range electrostatics. PET-MAD's energies favour large dipoles more than r²SCAN's do, so it probably exaggerates differences between layers. The slab's free faces can set its gap. The melt's height is fixed by an assumed volume for each oxide, which the added thickness mostly repeats.", "note": "This is one small glass. Its step scatters from glass to glass by 0.6 to 1.2 V, depending on the layer, so only the mean of many is a prediction. A state's shares are as the DFT code divides it among the atoms, and another division would give other shares.", "zero_of_the_shifts": "The blank only adds HfO₂ to HfO₂, which should shift nothing, yet its vacuum step lies 0.26 ± 0.05 V from that of the stack with no layer, for an unknown cause. So the zero of these shifts is unsure by about that much, and those from the blank were mostly more negative than the measured ones. This layer's mean shift is negative from the blank and positive from the stack with no layer, so the calculation doesn't show which way it moves a threshold.", "threshold_shift_of_all_cells_V": {"mean": -0.127, "standard_error": 0.072, "cells": 121, "mean_from_the_stack_with_no_layer": 0.141}, "left_out_of_the_mean_because": "the gap was under 0.2 eV", "r2SCAN": {"vacuum_step_hafnia_less_silica_eV": -2.854, "slab_gap_eV": 0.032, "highest_filled_state_shares": {"O": 0.95, "Si": 0.05, "Hf": 0.0, "V": 0.01, "Sc": 0.0}, "lowest_empty_state_shares": {"O": 0.26, "Si": 0.01, "Hf": 0.02, "V": 0.71, "Sc": 0.0}, "threshold_shift_V": 1.025, "largest_force_left_eV_per_angstrom": 0.097, "dopants": {"Sc": {"effective_coordination_number": 4.22, "oxygen_bond_angstrom": 2.03, "share_of_its_oxygens_on_Si": 0.44, "share_of_its_oxygens_on_Hf": 0.44}, "V": {"effective_coordination_number": 3.84, "oxygen_bond_angstrom": 1.729, "share_of_its_oxygens_on_Si": 0.24, "share_of_its_oxygens_on_Hf": 0.68}}, "Si_O_Si_bridges": 39, "oxygens_on_one_Si": 18, "O_O_bonds": 0}, "structure_from_the_learned_potentials": {"cell_angstrom": [10.5, 10.5, 30.0], "elements": "O O Si O O Si O O O O Si Si O Si O O Si Si Si O Si O O O Si Si O O O O Si Si O O O O Si O O O O O Si O Si Si O Si O O O O Si O O O O O O O O Si O Si Si Si O O Si O O O O O Hf O O O O O O Hf Hf Hf Hf O Hf Hf O O O O O O O Hf O Hf O O O O O O Hf O Hf Hf O O Hf O Hf O O O O O Hf Hf Hf O O Hf O O O Hf O O O Hf Hf O O Hf O O O O Hf Hf O O O V O O V V O O O V O Sc O V O O O O O O V O O O Sc O", "tags": "10011100110111100111001010010100011010000001010000110001011001111111010121122121211112211111222221211221122211222122111111112222111221221211222211111111111111111111111111", "positions_angstrom": [[2.428, 7.182, 10.225], [4.109, 6.675, 7.554], [1.584, 4.051, 8.077], [5.922, 6.399, 11.399], [3.87, 2.749, 12.906], [2.332, 5.614, 10.585], [2.352, 7.379, 5.801], [8.678, 5.124, 7.694], [6.223, 1.552, 11.958], [8.548, 3.263, 9.709], [1.629, 8.667, 6.521], [8.424, 2.629, 14.634], [2.711, 4.647, 15.544], [2.11, 8.658, 9.654], [9.286, 8.533, 11.838], [1.655, 8.47, 8.148], [7.398, 9.168, 8.61], [2.72, 6.169, 16.025], [0.276, 9.208, 11.851], [8.968, 3.703, 15.78], [3.836, 0.393, 6.379], [2.869, 3.189, 7.609], [4.14, 6.896, 15.809], [0.127, 3.354, 7.913], [5.76, 7.417, 12.623], [7.943, 5.652, 6.33], [7.91, 9.407, 5.51], [1.422, 8.374, 12.744], [6.96, 10.434, 7.69], [3.297, 9.702, 9.972], [5.672, 6.67, 7.974], [6.789, 10.482, 6.069], [5.194, 10.15, 5.829], [1.714, 1.293, 9.36], [6.553, 8.753, 12.229], [5.534, 3.272, 6.735], [5.764, 2.857, 15.888], [0.074, 8.82, 6.033], [6.182, 8.06, 8.67], [6.534, 6.389, 6.642], [7.602, 4.289, 5.458], [2.514, 9.981, 6.127], [3.943, 3.288, 6.38], [7.738, 9.725, 10.095], [9.007, 8.393, 6.236], [7.9, 9.422, 11.672], [3.984, 0.674, 7.984], [2.973, 6.073, 6.548], [8.116, 2.613, 7.361], [3.692, 1.853, 5.625], [9.908, 4.494, 11.435], [1.582, 4.58, 9.631], [9.042, 3.619, 8.209], [3.614, 4.779, 5.726], [7.008, 1.477, 5.425], [5.846, 3.753, 11.118], [8.846, 6.849, 5.683], [8.434, 3.301, 13.204], [9.428, 1.342, 14.721], [8.65, 8.45, 7.834], [5.913, 5.393, 8.942], [3.208, 0.798, 9.425], [0.279, 0.134, 12.641], [9.513, 0.125, 13.691], [4.888, 2.374, 11.672], [5.404, 5.179, 10.471], [1.781, 7.039, 14.91], [3.832, 5.081, 10.613], [7.038, 2.917, 6.195], [0.758, 9.205, 10.362], [1.665, 5.462, 7.299], [8.255, 0.208, 12.628], [0.512, 5.935, 24.569], [4.101, 2.511, 20.951], [8.33, 4.041, 20.451], [8.153, 7.676, 22.56], [5.432, 0.68, 22.755], [10.261, 6.079, 16.738], [8.197, 2.424, 24.514], [3.821, 9.359, 20.714], [0.507, 2.435, 24.574], [2.768, 7.42, 20.45], [8.334, 7.784, 20.433], [6.055, 6.351, 15.879], [10.013, 7.378, 15.05], [0.505, 9.437, 24.575], [6.905, 4.175, 24.142], [5.498, 2.763, 19.325], [6.306, 6.843, 13.997], [0.509, 8.582, 16.719], [1.314, 8.344, 19.275], [4.08, 5.882, 20.977], [8.153, 4.173, 22.556], [8.197, 9.421, 24.52], [5.432, 4.18, 22.752], [1.655, 7.686, 24.146], [0.182, 0.683, 22.758], [3.128, 0.814, 20.262], [2.902, 7.692, 22.559], [9.825, 0.896, 18.694], [5.972, 2.694, 17.465], [8.152, 0.672, 22.562], [5.432, 7.684, 22.754], [0.591, 3.676, 17.601], [3.354, 0.376, 16.363], [0.18, 7.685, 22.759], [4.317, 2.431, 23.041], [6.903, 7.676, 24.145], [4.173, 7.402, 18.994], [9.25, 7.708, 18.552], [1.653, 0.685, 24.149], [8.202, 5.92, 24.515], [9.568, 2.43, 23.043], [1.733, 5.55, 12.11], [5.756, 2.429, 24.569], [2.948, 9.437, 24.519], [4.925, 0.762, 19.391], [9.523, 2.489, 20.96], [2.648, 4.171, 20.436], [8.648, 0.688, 20.189], [2.605, 2.976, 14.494], [8.697, 4.474, 18.476], [9.901, 6.018, 13.704], [5.334, 9.191, 18.959], [2.903, 4.183, 22.556], [2.953, 5.935, 24.51], [2.95, 2.438, 24.518], [9.57, 5.929, 23.043], [8.261, 9.894, 16.77], [6.443, 7.176, 20.045], [4.053, 4.314, 19.018], [9.566, 9.432, 23.046], [6.902, 0.675, 24.146], [4.354, 2.011, 15.589], [5.759, 5.929, 24.566], [4.32, 5.932, 23.037], [6.352, 4.546, 20.184], [0.182, 4.18, 22.758], [9.095, 5.937, 20.88], [7.312, 9.577, 19.474], [1.658, 4.183, 24.144], [4.316, 9.433, 23.044], [5.755, 9.428, 24.572], [2.903, 0.689, 22.562], [2.5, 0.445, 18.254], [0.628, 7.527, 17.964], [0.907, 3.374, 13.575], [2.071, 6.524, 17.471], [2.721, 8.184, 13.838], [5.37, 5.891, 19.398], [9.422, 9.411, 20.964], [5.744, 4.428, 15.483], [1.796, 2.394, 19.834], [0.252, 4.786, 12.724], [6.343, 8.049, 17.416], [7.75, 2.764, 11.411], [4.102, 1.751, 10.416], [8.012, 8.437, 17.307], [1.572, 5.809, 20.278], [4.13, 7.765, 12.935], [7.268, 2.197, 20.016], [9.648, 9.192, 14.428], [4.726, 9.847, 17.222], [2.941, 9.579, 14.74], [9.723, 4.462, 17.136], [5.942, 5.646, 17.874], [1.813, 1.678, 15.901], [6.965, 2.124, 15.109], [0.927, 1.711, 18.004], [8.153, 7.258, 15.937]]}, "structure_after_r2SCAN": {"cell_angstrom": [10.5, 10.5, 30.0], "elements": "O O Si O O Si O O O O Si Si O Si O O Si Si Si O Si O O O Si Si O O O O Si Si O O O O Si O O O O O Si O Si Si O Si O O O O Si O O O O O O O O Si O Si Si Si O O Si O O O O O Hf O O O O O O Hf Hf Hf Hf O Hf Hf O O O O O O O Hf O Hf O O O O O O Hf O Hf Hf O O Hf O Hf O O O O O Hf Hf Hf O O Hf O O O Hf O O O Hf Hf O O Hf O O O O Hf Hf O O O V O O V V O O O V O Sc O V O O O O O O V O O O Sc O", "tags": "10011100110111100111001010010100011010000001010000110001011001111111010121122121211112211111222221211221122211222122111111112222111221221211222211111111111111111111111111", "positions_angstrom": [[2.585, 7.074, 10.154], [4.109, 6.675, 7.554], [1.584, 4.051, 8.077], [6.199, 6.184, 11.427], [4.108, 2.558, 12.932], [2.478, 5.531, 10.578], [2.352, 7.379, 5.801], [8.678, 5.124, 7.694], [6.436, 1.424, 11.928], [8.571, 3.343, 9.722], [1.629, 8.667, 6.521], [8.656, 2.384, 14.662], [3.101, 4.298, 15.635], [2.23, 8.56, 9.622], [9.417, 8.358, 11.826], [1.655, 8.47, 8.148], [7.398, 9.168, 8.61], [3.086, 5.84, 16.043], [0.433, 8.974, 11.922], [9.166, 3.472, 15.818], [3.836, 0.393, 6.379], [2.869, 3.189, 7.609], [4.515, 6.547, 15.896], [0.127, 3.354, 7.913], [6.002, 7.201, 12.644], [7.943, 5.652, 6.33], [7.91, 9.407, 5.51], [1.489, 8.072, 12.87], [6.96, 10.434, 7.69], [3.427, 9.592, 9.92], [5.672, 6.67, 7.974], [6.789, 10.482, 6.069], [5.194, 10.15, 5.829], [1.78, 1.171, 9.476], [6.722, 8.578, 12.264], [5.534, 3.272, 6.735], [6.054, 2.534, 15.9], [0.074, 8.82, 6.033], [6.182, 8.06, 8.67], [6.534, 6.389, 6.642], [7.602, 4.289, 5.458], [2.514, 9.981, 6.127], [3.943, 3.288, 6.38], [7.811, 9.64, 10.118], [9.007, 8.393, 6.236], [8.049, 9.278, 11.678], [3.984, 0.674, 7.984], [2.973, 6.073, 6.548], [8.116, 2.613, 7.361], [3.692, 1.853, 5.625], [10.224, 3.953, 11.534], [1.694, 4.522, 9.635], [9.042, 3.619, 8.209], [3.614, 4.779, 5.726], [7.008, 1.477, 5.425], [5.971, 3.602, 11.066], [8.846, 6.849, 5.683], [8.556, 3.12, 13.274], [9.709, 1.143, 14.728], [8.65, 8.45, 7.834], [5.913, 5.393, 8.942], [3.282, 0.704, 9.454], [0.471, -0.108, 12.715], [9.7, -0.117, 13.743], [5.081, 2.217, 11.645], [5.535, 5.058, 10.477], [2.13, 6.664, 14.913], [3.972, 4.998, 10.726], [7.038, 2.917, 6.195], [0.94, 9.046, 10.454], [1.665, 5.462, 7.299], [8.432, 0.006, 12.699], [0.861, 5.507, 24.585], [4.464, 2.095, 20.961], [8.711, 3.622, 20.454], [8.502, 7.249, 22.576], [5.781, 0.253, 22.772], [10.622, 5.752, 16.704], [8.546, 1.997, 24.531], [4.162, 8.944, 20.727], [0.856, 2.007, 24.59], [3.151, 7.012, 20.444], [8.707, 7.333, 20.441], [6.42, 6.024, 15.863], [10.332, 7.129, 15.016], [0.854, 9.01, 24.592], [7.254, 3.748, 24.158], [5.881, 2.338, 19.359], [6.577, 6.629, 14.012], [0.873, 8.261, 16.721], [1.684, 7.974, 19.295], [4.453, 5.477, 21.004], [8.502, 3.746, 22.573], [8.546, 8.994, 24.537], [5.781, 3.753, 22.768], [2.003, 7.259, 24.163], [0.531, 0.255, 22.774], [3.488, 0.396, 20.244], [3.251, 7.264, 22.576], [10.261, 0.451, 18.713], [6.226, 2.345, 17.481], [8.501, 0.245, 22.578], [5.781, 7.256, 22.77], [0.924, 3.284, 17.467], [3.719, 0.021, 16.337], [0.529, 7.258, 22.776], [4.666, 2.004, 23.057], [7.252, 7.249, 24.161], [4.555, 6.987, 18.993], [9.631, 7.322, 18.567], [2.002, 0.258, 24.166], [8.551, 5.493, 24.531], [9.917, 2.002, 23.06], [1.857, 5.444, 12.094], [6.105, 2.001, 24.585], [3.297, 9.01, 24.536], [5.304, 0.335, 19.437], [9.89, 2.052, 20.978], [3.037, 3.772, 20.446], [9.053, 0.263, 20.166], [2.91, 2.674, 14.55], [9.136, 4.142, 18.528], [10.1, 5.774, 13.686], [5.698, 8.784, 18.923], [3.252, 3.756, 22.572], [3.302, 5.508, 24.526], [3.299, 2.011, 24.534], [9.919, 5.502, 23.059], [8.598, 9.548, 16.82], [6.827, 6.749, 20.074], [4.458, 3.937, 19.041], [9.915, 9.005, 23.063], [7.25, 0.248, 24.163], [4.663, 1.686, 15.567], [6.108, 5.502, 24.582], [4.669, 5.505, 23.054], [6.75, 4.105, 20.192], [0.531, 3.753, 22.774], [9.483, 5.509, 20.916], [7.708, 9.122, 19.388], [2.006, 3.756, 24.161], [4.664, 9.005, 23.061], [6.104, 9.001, 24.589], [3.252, 0.262, 22.579], [2.884, 0.076, 18.246], [0.989, 7.194, 17.957], [1.206, 3.245, 13.745], [2.419, 6.2, 17.487], [2.943, 7.876, 13.813], [5.746, 5.464, 19.384], [9.763, 8.987, 20.984], [6.079, 4.099, 15.483], [2.186, 2.02, 19.804], [0.509, 4.528, 12.768], [6.67, 7.673, 17.4], [7.926, 2.678, 11.425], [4.236, 1.598, 10.44], [8.35, 8.097, 17.373], [1.965, 5.397, 20.252], [4.353, 7.469, 12.9], [7.688, 1.767, 19.924], [9.808, 8.944, 14.482], [5.095, 9.523, 17.22], [3.224, 9.226, 14.773], [10.071, 4.152, 17.116], [6.377, 5.272, 17.885], [2.153, 1.306, 15.927], [7.254, 1.764, 15.166], [1.312, 1.339, 17.973], [8.522, 6.939, 15.986]]}, "run_times": ["melt and quench of 2 cells with the learned potential PET-MAD, 64 runs (170 atoms): 3,135 to 6,532 s each on 4 vCPUs (AMD EPYC).", "r²SCAN relaxation, 127 runs (170 atoms): 95 to 1,466 s each on 16 vCPUs (AMD EPYC, Intel Xeon).", "HSE06 single point, 4 runs (170 atoms): 606 to 835 s each on 16 vCPUs (AMD EPYC)."]}